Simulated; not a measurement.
{"formula": "Lu2(CN2)3", "space_group": "R32", "property": "refractive index and optical absorption", "method": {"name": "r²SCAN by independent particles, moved to HSE06's gap, without excitons, local fields, phonons or spin–orbit coupling", "program": "dft", "known_error": "In our tests on 54 crystals with direct gaps over 1.2 eV, it missed the refractive index measured below the gap by 3% on average, while Abbe numbers were about a quarter too high, and absorption near the edge was often only half the measured."}, "notes": ["Local fields, which are strong in a molecule or a molecular ion, would lower the index most along its bonds, and can halve the birefringence.", "Coordinates of k are in the reciprocal axes of the conventional cell.", "The remaining notes are on the crystal's structure and ground state.", "A real form can lie above another if it is made at high pressure or temperature. DFT can also misrank two forms, as r²SCAN puts rutile above anatase, and hcp Co above bcc.", "The gap in r²SCAN is typically 20 to 30% too narrow, by our tests."], "values": {"refractive_index_at_long_wavelengths": 1.93, "electronic_permittivity": 3.74, "refractive_index_at_589_nm": 1.99, "refractive_index_at_589_nm_by_polarisation": {"across c": 1.74, "along c": 2.39}, "birefringence_at_long_wavelengths": 0.587, "birefringence_at_589_nm": 0.65, "abbe_number": 25, "onset_of_direct_absorption_at_1_per_μm_eV": 5.0, "onset_above_band_gap_eV": 0.07, "onset_of_direct_absorption_at_10_per_μm_eV": 5.03, "direct_absorption_at_589_nm_per_μm": 0, "efficiency_of_an_ideal_solar_cell_0.5_μm_thick_by_direct_absorption_percent": 0.0}, "structure": {"cell": {"a": 6.223, "c": 14.921}, "sites": [["Lu", "6c", 0, 0, 0.173], ["C", "9d", 0.2865, 0, 0], ["N", "18f", 0.0059, 0.4287, 0.5915]], "relaxed_in": "r²SCAN", "starting_structure": "a calculated one from the Materials Project"}, "ground_state": {"method": "r²SCAN", "program": "dft", "energy_above_hull_meV_per_atom": 47, "magnetic_order": "none"}, "notes_on_the_results": {"notes": ["Every transition is moved up by 0.90 eV, which makes the least direct gap 5.00 eV, as in HSE06. The band gap in HSE06 is 4.93 eV, and without phonons nothing is absorbed between the two.", "The transition across r²SCAN's least direct gap, at a point near k = (0, 0, 0.29), is allowed: its Kane energy 2|p|²/m is 3.76 eV, as a mean over polarisations (0.00 across c and 11 along c).", "Some polarisation reaches 1 per μm at 5.00 eV, and at 5.21 eV all of them do, a spread of 0.20 eV. By axis, it is first reached at 5.21 eV across c and 5.00 eV along c.", "Up to 12 eV, the mean ε₂, smoothed by 0.1 eV, has peaks of 5.4 at 6.0 eV, 5.6 at 6.9 eV and 4.3 at 8.0 eV.", "The onsets share the error of HSE06's gap. In our tests on crystals other than halides to which it gave 4 to 6 eV, HSE06 missed 14 measured band gaps by 0.4 eV on average, nearly always too narrow, and 28 edges of absorption by as much, either way.", "The remaining notes are on the crystal's structure and ground state.", "The crystal lies 47 meV per atom above another structure of this formula, a measured one (COD 4306067) in space group R-3c."]}, "run_times": {"this_property": ["HSE06 single point with band energies (11 atoms, 3×3×3 k-mesh, bands at 4 k-points): 16 s on 16 vCPUs (AMD EPYC).", "r²SCAN single point with independent-particle optics (11 atoms, 98 k-points, 92 bands, k·p interpolation between the k-points): 38 s on 4 vCPUs (AMD EPYC).", "r²SCAN single point with independent-particle optics (11 atoms, 98 k-points, 1 k-point for the optics, 31 empty bands): 13 s on 4 vCPUs (AMD EPYC).", "Together these used 7.7 vCPU-minutes."]}}